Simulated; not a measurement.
{"step": "Al(CH3CH(CH2)CH3)3Cl* + ScCl2* → Al(CH3CH(CH2)CH3)2Cl* + Sc(CH3CH(CH2)CH3)Cl2*", "abbreviations": {"CH3CH(CH2)CH3": "isobutyl, C4H9"}, "face": "Al₃Sc(111)", "about": "Part of a network of reactions for the thermal atomic layer deposition of Al3Sc on itself. The slab was cut from the crystal at rev-vdW-DF2's lattice (a = 4.094 Å), and is 7.3 Å thick, with its lowest 50% of atoms held and Al and Sc outermost. In rev-vdW-DF2 it had the lowest surface energy of 9 endings of 5 low-index faces that aren't polar, each in its smallest cell, at chemical potentials midway between those of the film's equilibria with its two neighbouring solids. In rev-vdW-DF2's tests of this slab with Cl, CO and an adatom, a finer k-mesh than the energies' moved an energy of adsorption by up to 0.03 eV (2.3%), a wider cell (where the site was the same) by 0.04 eV (2.8%), and more held layers by 0.11 eV (7.6%), where the percentages are of those energies' mean size.", "method": "Plane-wave PAW DFT in our DFT code. rev-vdW-DF2 made the structures and vibrations, from starts that learned potentials proposed, and r²SCAN+rVV10, optB88-vdW and RPBE are single points on those structures. optB88-vdW is close kin to rev-vdW-DF2, so their agreement shows little, and RPBE has no dispersion, so it binds large fragments too weakly. A star marks what is adsorbed. Each fragment is alone in its cell on a clean face, where a film that grows is crowded and rough. Energies are electronic, with no zero-point energy unless they say so. The slab is Al84Sc28, with its lowest 56 atoms held, in a cell of 2.03 nm² by 27.5 Å, with a dipole correction. Its k-mesh is 2×2 shifted for structures and 2×2 shifted for energies, which are extrapolated from a Gaussian smearing of 0.2 eV. Each energy had a search for lower electronic states. rev-vdW-DF2's also tested for a magnet, and the other methods have spin only where it found one. Wavenumbers are with the slab held still, so by the reduced mass the stretch of a bond to one of its atoms is too low, by up to about half where that atom is much the lighter. Reactants and products are each at their lowest found, and apart, from runs that aren't among those timed here. Atoms count as bonded within 1.22 times the sum of their covalent radii plus 0.1 Å, and hollows of different stacking aren't told apart.", "search": "The learned potential PET-MAD began 18 scans and 40 guesses with the bonds half made, and refined the lowest, which it also tried at 24 other places. Another learned potential climbed from 32 copies of the lowest tops. DFT tried 2 of the lowest paths, and a lower one may exist. Moves between sites and conformers are taken to be faster than the step. One calculator jumped between all these structures, which is the likely cause of any warning on its trajectory's energy.", "known_errors": ["Against 15 barriers of small molecules on Ru, Rh, Ir and NiAl, derived from measurements (three are those of functionals that match molecular beams, one of them RPBE), the mean absolute error was 0.41 eV (46% of the mean size) in rev-vdW-DF2, 0.50 (55%) in r²SCAN+rVV10, 0.35 (39%) in optB88-vdW and 0.16 (18%) in RPBE. On average rev-vdW-DF2 put the 7 from the gas 0.56 eV (77%) too low, the 5 splittings on the surface 0.29 eV (31%) too low and the 3 recombinations 0.28 eV (22%) too high. In rev-vdW-DF2, 29 differences between them of over 0.2 eV (0.87 on average) were 58% off, and 86% had the right sign. So rev-vdW-DF2 missed our pass mark (0.2 eV and 25%, with differences under 50% off and 85% right in sign). RPBE met it. Trends between faces are barely tested. No measured case had a halogen, a precursor or a large ligand, or was on Mo or a silicide.", "In all 26 whole reactions that were checked against tabulated enthalpies (of metal halides, carbonyls and RuO₄), all four methods put the way from the gaseous precursor to the film too far uphill, by a mean 1.6 to 1.9 eV a molecule (47% to 57% of the mean size). Their spread doesn't show this error, and how it's shared among the steps is unknown.", "A random 162 steps were searched again on PET-MAD alone, about three times as hard and from another seed. In rev-vdW-DF2 its top was over 0.1 eV lower (about 14% of a typical barrier) in 24, and that much higher in 11. Only 10 of the lower ones were converged saddles that lead to the products, and those were at most 0.5 eV lower.", "As a test of the program alone, VASP made r²SCAN+rVV10 single points on the same structures for 1099 steps of smaller fragments without spin. Its barriers differed from our DFT code's by a mean 0.004 eV (0.6% of their mean size), and by at most 0.03."], "outcome": "The top is a saddle that was converged on DFT's forces, with a negative curvature along its mode. DFT relaxations from its two sides gave the structures before and after it. Those could stop at 0.05 eV/Å, so either may be a shelf and no true minimum. It's the highest point of a path of several stages, not all of which DFT followed.", "top_above_the_reactants_eV": {"rev-vdW-DF2": 0.36, "r²SCAN+rVV10": 0.33, "optB88-vdW": 0.38, "RPBE": 0.4, "range": "0.07 eV, 19% of their mean size (0.05 eV without RPBE)"}, "reaction_energy_eV": {"rev-vdW-DF2": -0.89, "r²SCAN+rVV10": -0.97, "optB88-vdW": -0.79, "RPBE": -0.7, "range": "0.27 eV, 32% of their mean size (0.18 eV without RPBE)", "signs": "agree"}, "rates": {"about": "By transition-state theory, at kT/h over the highest in free energy of the top and the two sides, with no tunnelling, diffusion or count of equivalent paths. Where two fragments meet, a constant is per site, and is to be multiplied by both coverages. The adsorbate's atoms vibrate harmonically on a rigid slab, with imaginary modes and those under 50 cm⁻¹ raised to that, which understates the entropy of what is loosely bound.", "°C": [200, 300, 400], "forward": {"rev-vdW-DF2_zero_point_change_to_the_top_eV": -0.02, "rev-vdW-DF2_prefactor_over_the_top_at_300_°C_per_s": "5.2e+12", "log10_rate_constant_per_s": {"rev-vdW-DF2": [9.0, 9.7, 10.2], "r²SCAN+rVV10": [9.3, 10.0, 10.4], "optB88-vdW": [8.8, 9.5, 10.0], "RPBE": [8.5, 9.3, 9.8], "range": [0.8, 0.7, 0.6], "range_without_RPBE": [0.5, 0.5, 0.4]}}, "backward": {"rev-vdW-DF2_zero_point_change_to_the_top_eV": 0.02, "rev-vdW-DF2_prefactor_over_the_top_at_300_°C_per_s": "4.4e+12", "log10_rate_constant_per_s": {"rev-vdW-DF2": [-0.8, 1.6, 3.2], "r²SCAN+rVV10": [-1.4, 1.0, 2.8], "optB88-vdW": [0.0, 2.3, 3.8], "RPBE": [0.7, 2.8, 4.3], "range": [2.1, 1.8, 1.5], "range_without_RPBE": [1.4, 1.3, 1.0]}}}, "in_rev-vdW-DF2": {"apart": {"Al(CH3CH(CH2)CH3)3Cl*": "Cl to 1 Sc", "ScCl2*": "Sc to 3 Al and 2 Sc; Cl to 1 Sc (×2)", "Al(CH3CH(CH2)CH3)2Cl*": "Al to 2 Al and 1 Sc; Cl to 1 Sc", "Sc(CH3CH(CH2)CH3)Cl2*": "Sc to 3 Al and 1 Sc; C to 1 Sc; H to 1 Sc; Cl to 1 Sc (×2)"}, "along_the_path": {"before": {"eV_against_the_top_on_the_structures_mesh": -0.37, "parting_Al1–C15_Å": 2.07, "forming_C15–Sc42_Å": 2.68, "bonded": "Cl to 1 Sc (×3); Sc to 3 Al and 1 Sc"}, "top": {"eV_against_the_top_on_the_structures_mesh": 0.0, "parting_Al1–C15_Å": 2.7, "forming_C15–Sc42_Å": 2.43, "bonded": "Cl to 1 Sc (×3); Sc to 3 Al and 1 Sc"}, "after": {"eV_against_the_top_on_the_structures_mesh": -0.84, "parting_Al1–C15_Å": 4.59, "forming_C15–Sc42_Å": 2.41, "bonded": "Al to 1 Al and 1 Sc; C to 1 Sc; H to 1 Sc; Cl to 1 Sc (×3); Sc to 3 Al and 1 Sc"}}, "at_the_top": {"bonds_to_the_slab_Å": {"Cl41–Sc(s)": [2.65], "Sc42–Al(s)": [2.82, 2.88, 2.91], "Sc42–Sc(s)": [3.7], "Cl43–Sc(s)": [2.61], "Cl44–Sc(s)": [2.59]}, "own_bonds_Å": {"Al1–C2": 1.98, "C2–C5": 1.54, "C5–C7": 1.53, "C5–C11": 1.53, "C15–C18": 1.53, "C18–C20": 1.53, "C18–C24": 1.53, "Al1–C28": 1.98, "C28–C31": 1.53, "C31–C33": 1.53, "C31–C37": 1.53, "Al1–Cl41": 2.31, "C15–Sc42": 2.43, "Sc42–Cl43": 2.5, "Sc42–Cl44": 2.55}, "bader_charge_e": -0.73, "bader_charges_e": {"Al1": 2.17, "C2": -0.67, "C5": 0.09, "C7": 0.02, "C11": 0.02, "C15": -0.52, "C18": 0.07, "C20": -0.02, "C24": 0.01, "C28": -0.69, "C31": 0.09, "C33": 0.02, "C37": 0.02, "Cl41": -0.83, "Sc42": 1.53, "Cl43": -0.73, "Cl44": -0.74}, "work_function_eV": {"clean": 4.43, "with_it": 4.08}, "d_band_centre_of_the_bonded_atoms_when_clean_eV": 1.96, "largest_move_of_a_slab_atom_Å": 0.33, "wavenumbers_cm-1": "54i 25 36 39 46 50 55 61 70 72 76 81 91 94 101 104 114 122 130 138 147 158 163 175 185 189 207 235 240 247 251 261 268 273 274 287 304 328 348 366 368 371 392 408 470 486 550 623 628 647 679 784 789 817 818 887 895 899 926 927 939 943 944 944 963 1001 1007 1020 1061 1078 1146 1146 1157 1161 1163 1170 1188 1189 1288 1288 1294 1300 1305 1319 1323 1326 1345 1352 1357 1368 1369 1374 1393 1408 1422 1427 1430 1434 1442 1444 1446 1451 1455 1457 1465 2777 2832 2837 2840 2852 2855 2878 2880 2895 2917 2919 2920 2929 2932 2950 2958 2977 2978 2982 2989 2991 2991 2997 2998 2999 3007 3009", "structure_Å": "Al1 0.00 0.00 3.72; C2 -1.27 0.39 5.19; H3 -1.83 -0.51 5.47; H4 -2.01 1.08 4.75; C5 -0.67 1.02 6.47; H6 -1.52 1.28 7.14; C7 0.09 2.31 6.18; H8 0.43 2.79 7.12; H9 -0.53 3.04 5.64; H10 0.99 2.12 5.57; C11 0.21 0.02 7.22; H12 1.10 -0.24 6.63; H13 0.56 0.44 8.18; H14 -0.33 -0.91 7.44; C15 -1.41 -2.10 2.76; H16 -0.47 -2.06 2.16; H17 -1.84 -1.07 2.84; C18 -1.27 -2.89 4.06; H19 -0.65 -2.35 4.81; C20 -2.65 -3.10 4.71; H21 -3.22 -2.15 4.80; H22 -3.25 -3.83 4.14; H23 -2.56 -3.51 5.72; C24 -0.60 -4.23 3.80; H25 -0.47 -4.81 4.73; H26 -1.20 -4.84 3.11; H27 0.40 -4.10 3.34; C28 1.92 -0.44 3.58; H29 2.21 0.01 2.61; H30 2.37 0.23 4.35; C31 2.60 -1.82 3.69; H32 2.15 -2.49 2.93; C33 4.10 -1.69 3.37; H34 4.24 -1.19 2.39; H35 4.61 -1.07 4.12; H36 4.60 -2.67 3.33; C37 2.43 -2.47 5.06; H38 2.90 -1.85 5.84; H39 1.37 -2.59 5.33; H40 2.90 -3.46 5.09; Cl41 -0.04 1.99 2.55; Sc42 -3.67 -2.51 1.96; Cl43 -4.61 -0.28 2.60; Cl44 -5.32 -4.36 2.56; Sc(s) 0.61 2.45 0.01; Sc(s) -4.82 0.47 0.11; Al(s) -5.55 -2.24 -0.25; Al(s) -2.54 -1.19 -0.25; Al(s) -3.11 -4.31 -0.21; Sc(s) -5.87 -5.04 0.13"}}, "notes": ["Whatever has over nine atoms other than H is in a wider cell than the rest. Each energy is taken against its own cell's clean slab."], "run_times": ["a search for a fragment's poses with the learned potential PET-MAD (153 atoms): 2,123 s on 16 vCPUs (Intel Xeon).", "a search for a step's saddles with the learned potential PET-MAD (156 atoms): 3,866 s on 16 vCPUs (Intel Xeon).", "rev-vdW-DF2 search for a saddle and its ends in our DFT code, with the learned potential PET-MAD choosing the steps (156 atoms): 1,647 s on 16 vCPUs (AMD EPYC).", "rev-vdW-DF2 relaxation of a slab in our DFT code (112 atoms): 53 s on 16 vCPUs (AMD EPYC).", "rev-vdW-DF2 single point on a slab in our DFT code, with a search for lower electronic states, 3 runs (112 to 156 atoms): 47 to 405 s each on 16 vCPUs (AMD EPYC).", "r²SCAN+rVV10 single point on a slab in our DFT code, with a search for lower electronic states, 2 runs (112 to 156 atoms): 153 to 287 s each on 16 vCPUs (AMD EPYC, Intel Xeon).", "optB88-vdW single point on a slab in our DFT code, with a search for lower electronic states, 2 runs (112 to 156 atoms): 37 to 197 s each on 16 vCPUs (AMD EPYC, Intel Xeon).", "RPBE single point on a slab in our DFT code, with a search for lower electronic states, 2 runs (112 to 156 atoms): 37 to 49 s each on 16 vCPUs (AMD EPYC).", "searches for saddles and their ends with a learned potential, and not DFT (156 atoms): 40 s on one shared H100.", "rev-vdW-DF2 force constants of an adsorbate by finite differences in our DFT code, 8 runs (156 atoms): 759 to 2,891 s each on 16 vCPUs (AMD EPYC, Intel Xeon)."]}